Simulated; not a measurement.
{"property": "XPS core-level shifts at a defect", "host": "rock-salt MgO", "formula": "MgO", "space_group": "Fm-3m", "defect": "an interstitial H", "symbol": "H_i(-1)", "charge": -1, "series": ["Core-level shifts of the host's atoms around an interstitial guest in rock-salt MgO"], "method": "Every value is calculated by DFT, and not measured, in the plane-wave PAW program VASP 6.6.1. The cell has 160 sites, on a lattice from r²SCAN in our DFT code, with one mean-value k-point, a cutoff of 410 eV and the PAW files H, Mg_GW and O. The start is the lowest state of this charge in an earlier search of many sites, shapes and spins, in r²SCAN and HSE06. Its relaxation is in the meta-GGA r²SCAN, as a closed shell. That state's bonds, charges and core levels are used to choose at most three atoms, within 5.5 Å of the defect. On that structure, r²SCAN, the screened hybrid HSE06 and the GGA PBEsol give each one's binding energy as the difference of two total energies (ΔSCF), without and with a whole core hole. Its electron leaves the cell, the valence electrons relax, and the atoms and the other core electrons are held. The hole has no spin, and there is no spin–orbit coupling. Such an energy holds a constant of the PAW file, so only its shift is given, from a reference in the same supercell. Our own code aligns each cell with the perfect one by its far atoms' core levels, and takes out the potential of a charged defect's images, as Kumagai and Oba's point charges (Phys. Rev. B 89, 195205) in the crystal's calculated static permittivity. Bader charges are from critic2, with the smooth valence density summed in the whole density's basins, so they can differ from all-electron ones. The warm-ups start from neutral atoms' density, which in a charged cell draws a harmless warning from VASP's mixer (BRMIX).", "definitions": "A positive shift is to a higher binding energy. It's that between two peaks of one sample, with one Fermi level, in the limit of few defects. A defect that moves the Fermi level also moves all the peaks together, which isn't counted. A charged defect's own potential is counted, with no screening by free carriers or by a nearby defect of the other sign. The initial-state part is from the Kohn–Sham core level in the ground state, and the screening part is the rest, which is negative where the electrons screen the hole better than at the reference. The final state is the one that an SCF with a closed shell reached, and there are no satellites, widths or intensities. Few atoms lie beside a dilute defect, so a shift doesn't show that its peak could be seen. A small v is a vacancy.", "lab_check": "This method missed its lab check, whose mark was a mean miss of 25%. On 36 shifts of a host's atom with one or two known bonds changed, r²SCAN's mean miss was 0.63 eV, or 56% of the measured shifts' mean size (59% in HSE06 and 52% in PBEsol). Of the 34 that were measured at 0.3 eV or more, it gave 33 the right sign and 1 almost no shift, but it gave the smaller shift of Si–H in silicon the wrong sign. All are lines of O, C, Si, Ge or As, so no metal's line was checked, and none was measured at a lone defect in a bulk crystal. They are of the same bond at a surface, at an interface or in a film, where its strain, screening and charge differ. Our shift was too large in 13 of the 14 where our defect was charged (mostly O–H), and too small in 15 of the 22 where it was neutral. On 6 shifts between two forms of a guest, mostly in heavily doped or implanted samples, r²SCAN's mean miss was 2.55 eV (89%), with every sign right. Most of that miss is from two shifts in SiO₂ between forms of opposite charge, which it made about 2.5 times too large.", "known_error": "In our tests in r²SCAN, a cell about twice as large moved 35 shifts at 16 charged defects by a mean 0.02 eV (1.5% of their mean size) and at most 0.08, and 12 shifts at 6 neutral ones by a mean 0.04 eV (6%) and at most 0.15, at a deep defect in silicon. A cutoff of 600 eV with harder PAW files for the light elements moved 20 shifts by a mean 0.01 eV (0.7%). Like atoms' core levels in the perfect cells differ by up to 0.04 eV, and mostly by under 0.01, so a shift of under 0.1 eV means little. Searching 61 defects again, with three times the random moves, found a lower state at 7 of their 183 stable charges (4%).", "notes": ["H has no core level.", "In our test on one pair of gas molecules, the frozen core of this PAW file for Mg made the Mg 2p shift 13% larger than all-electron ΔSCF's in PySCF."], "lines": [{"line": "Mg 2p", "atom": "Mg2", "which": "the Mg whose bonds the defect changes most, or one of several such, which is on or near a site of its own, 1.8 Å from the nearest part of the defect", "neighbours_in_r²SCAN": "1 H at 1.76 Å and 6 O at 2.14 to 2.25 Å", "Bader_charge_in_r²SCAN_e": 1.67, "against": "the line of Mg in the perfect crystal", "shift_eV": {"r²SCAN": -0.43, "HSE06": -0.41, "PBEsol": -0.43}, "agreement_between_methods": "The three methods agree on the sign. They span 0.02 eV, or 5% of their mean size.", "parts_in_r²SCAN_eV": {"initial_state": -0.36, "screening": -0.07}, "alignment_and_images_included_in_r²SCAN_eV": -0.35, "reference_sites_in_r²SCAN": [{"neighbours": "6 O at 2.10 Å", "Bader_charge_e": 1.67}]}, {"line": "O 1s", "atom": "O6", "which": "of the O at and around the defect, the one with the largest initial-state shift, which is on or near a site of its own, 2.1 Å from the nearest part of the defect", "neighbours_in_r²SCAN": "6 Mg at 1.97 to 2.24 Å", "Bader_charge_in_r²SCAN_e": -1.66, "against": "the line of O in the perfect crystal", "shift_eV": {"r²SCAN": -1.29, "HSE06": -1.27, "PBEsol": -1.22}, "agreement_between_methods": "The three methods agree on the sign. They span 0.07 eV, or 6% of their mean size.", "parts_in_r²SCAN_eV": {"initial_state": -1.2, "screening": -0.09}, "alignment_and_images_included_in_r²SCAN_eV": -0.35, "reference_sites_in_r²SCAN": [{"neighbours": "6 Mg at 2.10 Å", "Bader_charge_e": -1.67}]}, {"line": "Mg 2p", "atom": "Mg18", "which": "of the Mg at and around the defect, the one with the largest initial-state shift, which is on or near a site of its own, 3.5 Å from the nearest part of the defect", "neighbours_in_r²SCAN": "6 O at 1.97 to 2.13 Å", "Bader_charge_in_r²SCAN_e": 1.66, "against": "the line of Mg in the perfect crystal", "shift_eV": {"r²SCAN": -0.61, "HSE06": -0.61, "PBEsol": -0.58}, "agreement_between_methods": "The three methods agree on the sign. They span 0.03 eV, or 5% of their mean size.", "parts_in_r²SCAN_eV": {"initial_state": -0.58, "screening": -0.03}, "alignment_and_images_included_in_r²SCAN_eV": -0.33, "reference_sites_in_r²SCAN": [{"neighbours": "6 O at 2.10 Å", "Bader_charge_e": 1.67}]}], "structure_in_r²SCAN": {"shape": "One H lies between the sites, with 4 Mg at 1.76 to 1.77 Å and 4 O at 2.09 Å.", "largest_force_eV_per_Å": 0.02, "triplet_above_the_closed_shell_at_this_structure_and_k_point_eV": 4.15, "nearest_and_most_shifted_atoms": {"columns": "atom, x, y and z (Å from the defect's middle), Bader charge (e), and initial-state shift (eV; Mg 2p and O 1s) from its own site in the perfect crystal, or for one of the defect's own atoms from its reference", "rows": ["H1 0.000 0.000 0.000 -0.76 –", "Mg2 1.019 1.021 -1.015 +1.67 -0.36", "Mg3 -1.020 -1.020 -1.017 +1.67 -0.36", "Mg4 -1.023 1.019 1.019 +1.67 -0.36", "Mg5 1.019 -1.019 1.023 +1.67 -0.35", "O6 1.205 -1.208 -1.205 -1.66 -1.20", "O7 1.205 1.206 1.209 -1.66 -1.20", "O8 -1.211 1.206 -1.203 -1.66 -1.20", "O9 -1.208 -1.204 1.209 -1.66 -1.19", "O10 1.049 1.048 -3.152 -1.67 -0.37", "O11 1.048 3.156 -1.045 -1.67 -0.37", "O12 3.153 -1.048 1.055 -1.67 -0.37", "O13 3.156 1.049 -1.044 -1.67 -0.37", "O14 1.045 -3.155 1.053 -1.67 -0.37", "O15 -1.050 -3.155 -1.048 -1.67 -0.37", "O16 -1.050 -1.048 -3.156 -1.67 -0.37", "Mg17 1.068 -1.070 -3.170 +1.66 -0.58", "Mg18 1.067 -3.173 -1.068 +1.66 -0.58", "Mg19 3.172 1.071 1.074 +1.66 -0.58", "Mg20 -3.176 1.070 -1.067 +1.66 -0.58"]}, "primitive_cell_Å": ["2.1019 -2.1019 0.0000", "-2.1019 0.0000 -2.1019", "2.1019 2.1019 0.0000"], "supercell_matrix": [[1, 4, 5], [-1, -2, 3], [3, -2, -1]], "nearest_image_Å": 12.6}, "run_times": ["r²SCAN relaxation in VASP, with core levels and a triplet's single point (161 atoms): 420 s on 16 vCPUs (AMD EPYC).", "r²SCAN relaxation of the perfect cell in VASP, with core levels and Bader charges (160 atoms): 262 s on 16 vCPUs (AMD EPYC).", "r²SCAN single point in VASP, and its Bader charges in critic2, 2 runs (160 to 161 atoms): 221 to 300 s each on 16 vCPUs (AMD EPYC).", "r²SCAN single points without a core hole and with each, in VASP, from a semilocal warm-up, 3 runs (160 to 161 atoms): 244 to 1,130 s each on 16 vCPUs (AMD EPYC).", "HSE06 single point without a core hole, in VASP, from a semilocal warm-up, 2 runs (160 to 161 atoms): 462 to 657 s each on 16 vCPUs (AMD EPYC).", "HSE06 single point with a core hole, in VASP, from a semilocal warm-up, 5 runs (160 to 161 atoms): 496 to 730 s each on 16 vCPUs (AMD EPYC).", "PBEsol single points without a core hole and with each, in VASP, from a semilocal warm-up, 3 runs (160 to 161 atoms): 115 to 314 s each on 16 vCPUs (AMD EPYC).", "PBEsol single point without a core hole, in VASP, from a semilocal warm-up (160 atoms): 59 s on 16 vCPUs (AMD EPYC)."]}